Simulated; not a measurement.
{"fragment": "SiCl3F", "formula": "SiCl3F", "face": "MnP-type RhSi(011)", "about": "Part of a network of reactions for the thermal atomic layer deposition of RhSi on itself. The slab was cut from the crystal at rev-vdW-DF2's lattice (a = 5.570, b = 3.107, c = 6.393 Å), and is 7.0 Å thick, with its lowest 50% of atoms held and Si outermost. In rev-vdW-DF2 it had the lowest surface energy of 38 endings of 9 low-index faces that aren't polar, each in its smallest cell, at chemical potentials midway between those of the film's equilibria with its two neighbouring solids. In rev-vdW-DF2's tests of this slab with Cl, CO and an adatom, a finer k-mesh than the energies' moved an energy of adsorption by up to 0.02 eV (1.2%), and more held layers by 0.05 eV (3.8%), where the percentages are of those energies' mean size. The film is taken to be this form of the crystal, though it may grow in another, or be amorphous.", "method": "Plane-wave PAW DFT. rev-vdW-DF2 made the structures and vibrations, from starts that learned potentials proposed, and r²SCAN+rVV10, optB88-vdW and RPBE are single points on those structures. optB88-vdW is close kin to rev-vdW-DF2, so their agreement shows little, and RPBE has no dispersion, so it binds large fragments too weakly. A star marks what is adsorbed. Each fragment is alone in its cell on a clean face, where a film that grows is crowded and rough. Energies are electronic, with no zero-point energy unless they say so. The slab is Rh48Si48, with its lowest 48 atoms held, in a cell of 1.58 nm² by 25 Å, with a dipole correction. Its k-mesh is 2×2 shifted for structures and 2×2 shifted for energies, which are extrapolated from a Gaussian smearing of 0.2 eV. Each energy had a search for lower electronic states. rev-vdW-DF2's also tested for a magnet, and the other methods have spin only where it found one. Free molecules and solids were relaxed in rev-vdW-DF2 too, in cells and meshes of their own, and each method has one cutoff for them and the slab. Atoms count as bonded within 1.22 times the sum of their covalent radii plus 0.1 Å, and hollows of different stacking aren't told apart. Wavenumbers are with the slab held still, so by the reduced mass the stretch of a bond to one of its atoms is too low, by up to about half where that atom is much the lighter.", "search": "The learned potential PET-MAD relaxed 112 starts, which were made by bringing the free molecule down onto the face, so a form that lies behind a barrier isn't among them. It then tried 96 changes to the lowest. Another learned potential relaxed 144 more starts. DFT relaxed 5 of the proposed structures.", "known_errors": ["Against 9 binding energies of H, O and small molecules on Ru, Rh and Ir, derived from measurements, the mean absolute error was 0.33 eV (29% of the mean size) in rev-vdW-DF2, 0.49 (43%) in r²SCAN+rVV10, 0.33 (29%) in optB88-vdW and 0.29 (25%) in RPBE. In rev-vdW-DF2, all of them were too strong. RPBE's error is mostly that of NH₃ and two alkanes, which it binds too weakly or not at all. In rev-vdW-DF2, 7 differences between them of over 0.2 eV (0.61 on average) were 25% off, and 100% had the right sign. So rev-vdW-DF2 missed our pass mark (0.2 eV and 25%, with differences under 50% off and 85% right in sign). Trends between faces are barely tested. No measured case had a halogen, a precursor or a large ligand, or was on Mo or a compound.", "A random 75 early fragments were searched again, about three times as hard and from another seed. In rev-vdW-DF2 that found a state over 0.1 eV lower (3% of a mean formation energy) in 6 of them, by at most 0.8 eV. The larger ones among them had had about 50 to 65 starts on PET-MAD, where later ones have 112."], "adsorption_energy_eV": {"reaction": "SiCl3F(g) → SiCl3F*", "rev-vdW-DF2": -0.42, "r²SCAN+rVV10": -0.49, "optB88-vdW": -0.54, "RPBE": 0.27, "range": "0.81 eV, 188% of their mean size (0.12 eV without RPBE)", "signs": "differ, but only by RPBE's"}, "formation_energy_eV": {"reaction": "HF(g) + SiH4(g) + 3 HCl(g) → SiCl3F* + 4 H2(g)", "rev-vdW-DF2": -4.06, "r²SCAN+rVV10": -4.35, "optB88-vdW": -4.3, "RPBE": -2.95, "range": "1.40 eV, 36% of their mean size (0.29 eV without RPBE)", "signs": "agree"}, "desorption": {"about": "Whole, by detailed balance with an ideal gas, assuming that every collision sticks with no barrier, on 15 sites a nm². It may react sooner. The adsorbate's atoms vibrate harmonically on a rigid slab, with imaginary modes and those under 50 cm⁻¹ raised to that, which understates the entropy of what is loosely bound.", "°C": [200, 300, 400], "rev-vdW-DF2_zero_point_change_on_adsorbing_eV": 0.02, "free_energy_of_adsorption_at_10_Pa_eV": {"rev-vdW-DF2": [0.79, 1.02, 1.26], "r²SCAN+rVV10": [0.72, 0.96, 1.19], "optB88-vdW": [0.67, 0.91, 1.14]}, "log10_rate_constant_per_s": {"rev-vdW-DF2": [12.2, 12.8, 13.2], "r²SCAN+rVV10": [11.5, 12.2, 12.6], "optB88-vdW": [11.0, 11.7, 12.3], "range": [1.2, 1.1, 0.9]}, "unbound_at_this_structure_or_too_weakly_bound_for_a_rate_in": ["RPBE"]}, "in_rev-vdW-DF2": {"bonded": "no bond to the slab", "bonds_to_the_slab_Å": "none, and the nearest contact is 3.53 Å", "own_bonds_Å": {"F1–Si2": 1.59, "Si2–Cl3": 2.03, "Si2–Cl4": 2.03, "Si2–Cl5": 2.03}, "bader_charge_e": -0.05, "bader_charges_e": {"F1": -0.84, "Si2": 2.99, "Cl3": -0.74, "Cl4": -0.73, "Cl5": -0.73}, "work_function_eV": {"clean": 4.84, "with_it": 4.87}, "largest_move_of_a_slab_atom_Å": 0.01, "wavenumbers_cm-1": "7 17 22 37 38 41 153 154 216 260 261 431 592 597 896", "poses_and_their_eV_above_it_on_the_structures_mesh": [["no bond to the slab", 0.0], ["no bond to the slab", 0.02], ["no bond to the slab", 0.06], ["no bond to the slab", 0.08]], "structure_Å": "F1 0.00 0.00 5.16; Si2 0.32 -0.24 3.63; Cl3 0.72 1.55 2.76; Cl4 -1.30 -1.12 2.77; Cl5 1.94 -1.47 3.51"}, "run_times": ["a search for a fragment's poses with the learned potential PET-MAD (101 atoms): 655 s on 16 vCPUs (AMD EPYC).", "relaxations with a learned potential, and not DFT (101 atoms): 17 s on one shared H100.", "rev-vdW-DF2 relaxation of a slab, 6 runs (96 to 101 atoms): 34 to 421 s each on 16 vCPUs (AMD EPYC).", "rev-vdW-DF2 single point on a slab, with a search for lower electronic states, 3 runs (96 to 101 atoms): 30 to 393 s each on 16 vCPUs (AMD EPYC).", "r²SCAN+rVV10 single point on a slab, with a search for lower electronic states, 2 runs (96 to 101 atoms): 117 to 138 s each on 16 vCPUs (AMD EPYC).", "optB88-vdW single point on a slab, with a search for lower electronic states, 2 runs (96 to 101 atoms): 26 to 32 s each on 16 vCPUs (AMD EPYC).", "RPBE single point on a slab, with a search for lower electronic states, 2 runs (96 to 101 atoms): 19 to 33 s each on 16 vCPUs (AMD EPYC).", "rev-vdW-DF2 force constants of an adsorbate by finite differences in the DFT code (101 atoms): 554 s on 16 vCPUs (AMD EPYC)."]}